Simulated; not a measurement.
{"formula": "SrTe", "space_group": "Pm-3m", "property": "spin–orbit splittings at the band edges", "method": {"name": "r²SCAN with spin–orbit coupling", "program": "dft", "known_error": "In our tests on 11 semiconductors with no atom heavier than tellurium, r²SCAN's split-off energies were typically 5% under the measured ones (in Carrier and Wei, arXiv:cond-mat/0403409), while its gaps are usually too narrow, and its spin splittings have had only one test against measurement (Sakano et al., arXiv:1205.3005)."}, "notes": ["The bands, and so the gap, were made self-consistent with spin–orbit coupling, with no atom moved.", "The crystal has an inversion, which with time reversal keeps every level twofold, so no band's spins are split.", "The remaining notes are on the crystal's structure and ground state.", "A real form can lie above another if it is made at high pressure or temperature. DFT can also misrank two forms, as r²SCAN puts rutile above anatase, and hcp Co above bcc.", "Without spin–orbit coupling, a narrow gap in r²SCAN+rVV10 of a compound of Sb, Te, Hg or Tl can be too wide as well as too narrow."], "structure": {"cell": {"a": 4.052}, "sites": [["Sr", "1a", 0, 0, 0], ["Te", "1b", 0.5, 0.5, 0.5]], "relaxed_in": "r²SCAN+rVV10", "starting_structure": "a calculated one from the Materials Project"}, "values": {"r²SCAN_gap_without_the_coupling_eV": 0.88, "r²SCAN_gap_with_the_coupling_eV": 0.87, "valence_top_at": "M", "conduction_bottom_at": "M", "valence_spin_splitting_meV": 0, "valence_spin_splitting_coefficient_α_eV_Å": 0, "conduction_spin_splitting_meV": 0, "conduction_spin_splitting_coefficient_α_eV_Å": 0}, "measured": ["Measured on SrTe (Fm-3m): smallest direct gap 3.6 eV (optical spectroscopy)."], "ground_state": {"method": "r²SCAN+rVV10", "program": "dft", "energy_above_hull_meV_per_atom": 250, "magnetic_order": "none"}, "notes_on_the_results": {"notes": ["Without the coupling, neither edge is a threefold level that lies clear of the other bands, so no split-off energy is given.", "The remaining notes are on the crystal's structure and ground state.", "The crystal lies 250 meV per atom above another structure of this formula, one from the Materials Project in space group Fm-3m."]}, "run_times": {"this_property": ["r²SCAN single point, 2 runs (2 atoms): 5 s (128 k-points) and 5 s (9×9×9 k-mesh) on 4 vCPUs (AMD EPYC).", "r²SCAN single point with band energies, 3 runs (2 atoms, 128 k-points): from 5 s (bands at 49 k-points) to 5 s (bands at 7 k-points) on 4 vCPUs (AMD EPYC), summing to 15 s.", "r²SCAN+SOC single point with band energies (2 atoms, 128 k-points, with a search for the band edges over many further k-points): 6 s on 4 vCPUs (AMD EPYC).", "Together these used 2.1 vCPU-minutes."]}}